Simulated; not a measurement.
{"formula": "Ra2GdUO6", "space_group": "Fm-3m", "property": "altermagnetism and spin splitting", "method": {"name": "r²SCAN+U (U = 1 eV on uranium)", "program": "dft", "known_error": "Its classing of a given order agreed with a second analysis for all 137 antiferromagnets in our tests, so it is as sure as the calculated order and structure."}, "notes": ["These values belong to the calculated collinear order, which may well not be the real one, and another order would have others.", "The values leave out spin–orbit coupling.", "The remaining notes are on the crystal's structure and ground state.", "Nearly all the compounds of Ra from which the hull is built are copies of like elements' compounds, so a missing competing phase is likelier than usual.", "The moments on uranium are the spins alone, without the orbital moment, which opposes the spin and is usually as large or larger. The real moments on uranium, and their order, may be quite different, or they may vanish.", "In our tests on UO₂, CeO₂ and CeF₃, the gap in r²SCAN+U was about 1 to 3 eV too narrow (against the measured gaps in Chen and Kaltsoyannis, J. Phys. Chem. C 126, 11426, 2022; Lukens et al., Chemical Science, 2023; and Itoh et al., Journal of Luminescence, 2009).", "With spin–orbit coupling a gap in r²SCAN+U is usually too narrow, so it needn't be nearer the real one than the gap without.", "r²SCAN+U can choose the wrong magnetic order, or give one to a crystal that really has none."], "caution": "The crystal's structure or ground state is in some doubt; see the notes after the results.", "values": {"is_altermagnet": false, "largest_spin_moment_within_a_sphere_μB": 6.84}, "structure": {"cell": {"a": 8.876}, "sites": [["Ra", "8c", 0.25, 0.25, 0.25], ["Gd", "4a", 0, 0, 0], ["U", "4b", 0.5, 0.5, 0.5], ["O", "24e", 0.2572, 0, 0]], "relaxed_in": "r²SCAN+U (U = 1 eV on uranium)", "starting_structure": "a guess, made by putting other elements into another crystal's structure, with its cell estimated from like compounds, by learned potentials and a fit to DFT's volumes"}, "ground_state": {"method": "r²SCAN+U", "program": "dft", "energy_above_hull_meV_per_atom": 0, "magnetic_order": "antiferromagnetic", "kind_of_order_is_decided_in_this_method": false}, "notes_on_the_results": {"notes": ["In the calculated order, U spins are opposed in half of the U–U pairs at 6.28 Å and in all at 8.88 Å. In the calculated order, Gd spins are opposed in half of the Gd–Gd pairs at 6.28 Å and in all at 8.88 Å. The real crystal's pattern can be another.", "It isn't an altermagnet, since a translation takes one spin's atoms to the other's, which makes the two spins' bands the same at every k-point. None of the orders that were searched is one.", "The remaining notes are on the crystal's structure and ground state.", "The magnetic order is undecided, since the lowest states are too close to rank with confidence."]}}